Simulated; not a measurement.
{"formula": "Ag3Ga(PO4)2", "space_group": "C2/m", "property": "elastic stiffness", "method": {"name": "r²SCAN, from the stresses under small strains with the atoms relaxed, at 0 K", "program": "dft", "known_error": "In our tests of r²SCAN on semiconductors and insulators without moments, the bulk modulus was typically 6% from the measured one (167 crystals), and the shear modulus 4%, mostly too high (57)."}, "notes": ["The remaining notes are on the crystal's structure and ground state.", "r²SCAN puts Cu's and Ag's filled d levels too high, so such a compound's gap is typically 0.8 to 1.5 eV too narrow, and can close."], "caution": "Some of these results are doubtful; see the notes after them.", "values": {"bulk_modulus_GPa": null, "shear_modulus_GPa": null, "young_modulus_GPa": null, "poisson_ratio": null, "elastically_stable": null, "elastic_constants_GPa": null, "density_g_per_cm3": 5.86}, "structure": {"cell": {"a": 8.454, "b": 5.277, "c": 7.443, "beta": 95.47}, "sites": [["Ag", "2a", 0, 0, 0], ["Ag", "4i", 0.3493, 0, 0.8403], ["Ga", "2c", 0, 0, 0.5], ["P", "4i", 0.3351, 0, 0.3042], ["O", "4i", 0.2215, 0, 0.4496], ["O", "4i", 0.2455, 0, 0.1132], ["O", "8j", 0.055, 0.2632, 0.6851]], "relaxed_in": "r²SCAN", "starting_structure": "a calculated one, made by putting other elements into a structure from the Materials Project or the Crystallography Open Database and relaxing it with the learned potential PET-OMat"}, "ground_state": {"method": "r²SCAN", "program": "dft", "energy_above_hull_meV_per_atom": 14, "magnetic_order": "none"}, "notes_on_the_results": {"notes": ["A strain of about 1% moves atoms by up to 0.30 Å, and that cell ends about 3 meV per atom below the relaxed crystal. So the crystal is unstable, or only a small barrier keeps it from a lower structure, and there are no reliable elastic constants. Atoms of the site O3, counting that element's sites in the structure's order, move furthest, one of them roughly along [1−11], under the strain ε₂ = −1%, ε₄ = +1.5% (x along a and y in the plane of a and b).", "A linear fit to the stresses all the same gives, in GPa, C₁₁ = 163, C₁₂ = 84.2, C₁₃ = 85.6, C₂₂ = 178, C₂₃ = 77.4, C₃₃ = 127, C₄₄ = −37.5, C₅₅ = 37.5, C₆₆ = −77.7, C₁₅ = 15.5, C₂₅ = −3.3, C₃₅ = 3.2, C₄₆ = 103 (atoms relaxed under strains of about 1%, x along a and y in the plane of a and b). By those the crystal would be mechanically unstable, but such a fit can't show that it is. These numbers may be far off, and don't count as results.", "That fit includes the lower structure's stress, so its numbers aren't this crystal's."]}, "run_times": {"this_property": ["r²SCAN relaxation in a fixed cell for the elastic constants, 4 runs (14 atoms, 120 k-points): from 26 s (6 steps) to 36 s (7 steps) on 4 vCPUs (Intel Xeon), summing to 1.9 min.", "r²SCAN relaxation in a fixed cell for the elastic constants, 2 runs (14 atoms, 120 k-points, 8 steps): 17 to 23 s each on 16 vCPUs (AMD EPYC).", "r²SCAN relaxation in a fixed cell for the elastic constants, 2 runs (14 atoms, 120 k-points, 9 steps): 4 s each on one H100 GPU.", "Together these used 18 vCPU-minutes and 9 s of an H100."]}}